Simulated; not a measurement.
{"formula": "Ba8Ag2Ga", "space_group": "C2/m", "property": "orbital make-up of the electronic states", "method": {"name": "r²SCAN, with Löwdin's projections of the states", "program": "our DFT code", "known_error": "In our tests on 61 crystals, our DFT code and VASP agreed within 0.05 eV on a centre and 1 point on a share nine times in ten, but another choice of orbitals often changes a share by 10 to 60% of itself, and typically moves a centre by 0.1 eV, or by 0.3 for an early metal's d and 0.7 for a metal's p."}, "notes": ["Our DFT code projects the states on free atoms' orbitals, made orthogonal by Löwdin's method, and our own script averages over energy, so counts and shares are approximate.", "The remaining notes are on the crystal's structure and ground state.", "r²SCAN can give a metal moments that are too large, or that the real one lacks, and can choose the wrong order."], "caution": "Some of these results are doubtful; see the notes after them.", "structure": {"cell": {"a": 21.416, "b": 5.887, "c": 8.167, "beta": 104.58}, "sites": [["Ba", "4i", 0.0893, 0, 0.4277], ["Ba", "4i", 0.166, 0, 0.9673], ["Ba", "4i", 0.2904, 0, 0.6658], ["Ba", "4i", 0.4621, 0, 0.1886], ["Ag", "4i", 0.3084, 0, 0.2727], ["Ga", "2a", 0, 0, 0]], "relaxed_in": "r²SCAN", "starting_structure": "a calculated one from the Alexandria database"}, "values": {"filled_shells": null, "shares_at_the_fermi_level_percent": null}, "ground_state": {"method": "r²SCAN", "program": "our DFT code", "energy_above_hull_meV_per_atom": 44, "magnetic_order": "ferrimagnetic"}, "notes_on_the_results": {"notes": ["A run for this analysis departs from the ground state's: a moment differs by 0.32 μB. So one of the two isn't converged, or they are in different states. For that reason its figures, which follow, don't count as the crystal's values. Filled states per atom, of the shells that this analysis covers, with their centre, and in brackets their mean energies around the 10% and the 90% mark: Ba 5p, 6.0 electrons at −14.54 eV (−14.86 to −14.22); Ag 4d, 9.9 electrons at −4.68 eV (−4.72 to −4.64); Ga 4s, 1.7 electrons at −5.51 eV (−5.63 to −4.36); Ga 4p, 3.4 electrons at −0.85 eV (−2.78 to −0.21). Energies are from the Fermi level, and states are counted down to −12 eV, or −17 for Ba 5p, Ga 4s and Ga 4p. A shell may have gaps between its marks, and a little weight in a distant band can pull either one far out.", "A run for this analysis departs from the ground state's: a moment differs by 0.32 μB. So one of the two isn't converged, or they are in different states. For that reason its figures, which follow, don't count as the crystal's values. States at the Fermi level, per eV and per atom of each element: Ba 5d 0.877, Ag 4d 0.023, Ga 4s 0.017 and Ga 4p 0.552. So the states there are 77% Ba 5d, 1% Ag 4d, 6% Ga 4p and 16% in other orbitals. The d shell of Ba is wide enough to take in part of its neighbours' states, so its share can be too high. All the states, of both spins, per eV and atom: 0.826 at the Fermi level. Below it they average 1.137 over 0.3 eV and 0.888 over 1.5 eV, and above it 1.344 and 1.295. Averaged over about 0.1 eV, the curve that gives those means has 1.310 at its own Fermi level, so the figures at the Fermi level depend much on how the states are smeared and sampled. Within 1.5 eV of the Fermi level, and averaged over about 0.1 eV, that density is highest (1.69) at +1.40 eV. It is lowest (0.44) at the lower end of that range.", "The remaining notes are on the crystal's structure and ground state.", "In its magnetic order, a distortion shifts atoms by up to 0.02 Å, which is averaged out in the structure that is given."]}, "run_times": {"this_property": ["Our DFT code, r²SCAN single point with density of states, 6 runs (22 atoms, 720-point k-mesh for the density of states, spin-polarised): from 38 min (400 k-points) to 63 min (147 k-points) on 32 vCPUs, summing to 5.0 h.", "Our DFT code, r²SCAN single point with density of states, with its SCF unconverged, 4 runs (22 atoms, 400 k-points, 720-point k-mesh for the density of states, spin-polarised): 24 to 36 min each on 32 vCPUs, summing to 1.9 h.", "Our DFT code, r²SCAN single point with density of states, out of memory, 4 runs (22 atoms, 400 k-points, 720-point k-mesh for the density of states, spin-polarised): 3 to 6 s each on 32 vCPUs, summing to 16 s.", "Together these used 223 vCPU-hours.", "Of these, the runs added for the analysis of the shells (methods run: r²SCAN) used 110 vCPU-hours.", "Of these, the runs added for the analysis of the Fermi level (methods run: r²SCAN) used 113 vCPU-hours.", "A calculation may also rest on runs that weren't added for it."]}}